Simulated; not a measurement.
{"formula": "BiSb3Se6", "space_group": "P2_1/m", "property": "electric field gradients and quadrupole couplings", "method": {"name": "r²SCAN+rVV10", "program": "dft", "known_error": "In our tests on 74 crystals, 83 quadrupole couplings of various elements lay typically 10% from the measured ones, and within 25% four times in five, though small ones can be far off."}, "notes": ["The gradients are for atoms at rest. Vzz is the tensor's principal value of largest size. A coupling is the size of eQVzz/h, for the isotope's tabulated quadrupole moment Q (Stone, IAEA, INDC(NDS)-0833, 2021, and for Bi arXiv:2503.19488). A site's number counts its element's sites in the structure's order. The gradients are calculated with harder PAW data than usual, which can change the gradients at elements other than Bi by about a tenth.", "Spin–orbit coupling is left out, which can move the gradients at and beside Bi and Sb. In our tests it moved some heavy elements' by next to nothing, and Bi's in Bi₂Se₃ by over half.", "The remaining notes are on the crystal's structure and ground state.", "The ground state's band edges weren't searched for again with spin–orbit coupling, so its gap with that may be too wide. The ground state's two gaps alone don't show whether spin–orbit coupling has inverted the bands.", "Without spin–orbit coupling, the gap in r²SCAN+rVV10 of a compound of Pb, Bi or Po can be far wider than the real one, as it is in PbTe and Bi₂Te₃.", "With spin–orbit coupling a gap in r²SCAN+rVV10 is usually too narrow, unless the bands are inverted, so it needn't be nearer the real one than the gap without."], "caution": "Some of these results are doubtful; see the notes after them.", "structure": {"cell": {"a": 11.912, "b": 4.034, "c": 12.282, "beta": 105.68}, "sites": [["Bi", "2e", 0.1757, 0.25, 0.4963], ["Sb", "2e", 0.3521, 0.25, 0.9323], ["Sb", "2e", 0.5865, 0.25, 0.6448], ["Sb", "2e", 0.9426, 0.25, 0.1678], ["Se", "2e", 0.1313, 0.25, 0.9836], ["Se", "2e", 0.2521, 0.25, 0.2946], ["Se", "2e", 0.5859, 0.25, 0.9066], ["Se", "2e", 0.6128, 0.25, 0.4397], ["Se", "2e", 0.7589, 0.25, 0.2428], ["Se", "2e", 0.975, 0.25, 0.6204]], "relaxed_in": "r²SCAN+rVV10", "starting_structure": "a calculated one from the Alexandria database"}, "values": {"sites": {"Bi": {"Vzz_1e21_V_per_m2": 12.7, "asymmetry": 0.66, "Vzz_axis": "at 70° to its shortest bond (to Se)", "isotope": "209Bi", "quadrupole_coupling_size_MHz": 129, "highest_NQR_line_MHz": 20.8}, "Sb1": {"Vzz_1e21_V_per_m2": 2.38, "asymmetry": 0.38, "isotope": "121Sb", "quadrupole_coupling_size_MHz": 31.3, "highest_NQR_line_MHz": 9.14}, "Sb2": {"Vzz_1e21_V_per_m2": -14.6, "asymmetry": 0.1, "isotope": "121Sb", "quadrupole_coupling_size_MHz": 191, "highest_NQR_line_MHz": 57.3}, "Sb3": {"Vzz_1e21_V_per_m2": -20.5, "asymmetry": 0.01, "isotope": "121Sb", "quadrupole_coupling_size_MHz": 269, "highest_NQR_line_MHz": 80.8}, "Se1": {"Vzz_1e21_V_per_m2": -13.6, "asymmetry": 0.82}, "Se2": {"Vzz_1e21_V_per_m2": -11.1, "asymmetry": 0.25}, "Se3": {"Vzz_1e21_V_per_m2": -7.16, "asymmetry": 0.12}, "Se4": {"Vzz_1e21_V_per_m2": 14.5, "asymmetry": 0.88}, "Se5": {"Vzz_1e21_V_per_m2": 20.8, "asymmetry": 0.45}, "Se6": {"Vzz_1e21_V_per_m2": -18.7, "asymmetry": 0.1}}}, "ground_state": {"method": "r²SCAN+rVV10", "program": "dft", "energy_above_hull_meV_per_atom": 23, "magnetic_order": "none"}, "notes_on_the_results": {"notes": ["By Löwdin's projections, Bi's p orbital along the axis of Vzz holds 0.76 electrons, and the two across it 0.78 each on average. These counts move charge from anions to cations, so they compare only between sites with like neighbours, and to about 0.03 electron. In our tests an imbalance of under 0.2 electron followed the gradient poorly.", "Where the asymmetry is near 1, Vzz's sign and axis say little."]}, "run_times": {"this_property": ["r²SCAN+rVV10 single point with electric field gradients (20 atoms, 72 k-points, 800 eV cutoff): 64 s on 16 vCPUs (AMD EPYC).", "r²SCAN+rVV10 single point (20 atoms, 72 k-points): 25 s on 16 vCPUs (AMD EPYC).", "Together these used 24 vCPU-minutes."]}}